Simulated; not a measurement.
{"formula": "Y2Te3", "space_group": "R-3", "property": "refractive index and optical absorption", "method": {"name": "r²SCAN with spin–orbit coupling, by independent particles, with the shift that would give HSE06's gap without the coupling, and without excitons, local fields or phonons", "program": "dft", "known_error": "In our tests it missed 15 measured gaps of compounds of Tl, Pb or Bi by 0.4 eV on average, mostly too low, and eight refractive indices were 4% too high."}, "notes": ["Each transition is smeared by 0.1 eV, which limits how well an onset is placed.", "The onsets share the error of HSE06's gap. In our tests on 150 semiconductors to which it gave 1 to 4 eV, HSE06 missed the measured gap by 0.3 eV on average, and was up to about 1 eV too narrow in ionic ones.", "The remaining notes are on the crystal's structure and ground state.", "The gap in r²SCAN+rVV10 is typically 20 to 30% too narrow, by our tests.", "With spin–orbit coupling a gap in r²SCAN+rVV10 is usually too narrow, so it needn't be nearer the real one than the gap without."], "caution": "Some of these results are doubtful; see the notes after them.", "values": {"refractive_index_at_long_wavelengths": 2.81, "electronic_permittivity": 7.88, "refractive_index_at_589_nm": 3.54, "refractive_index_at_589_nm_by_polarisation": {"across c": 3.55, "along c": 3.53}, "birefringence_at_long_wavelengths": 0.031, "birefringence_at_589_nm": 0.024, "abbe_number": null, "onset_of_direct_absorption_at_1_per_μm_eV": 1.69, "onset_above_band_gap_eV": 0.38, "onset_of_direct_absorption_at_10_per_μm_eV": 2.19, "direct_absorption_at_589_nm_per_μm": 6.0, "efficiency_of_an_ideal_solar_cell_0.5_μm_thick_by_direct_absorption_percent": 21.2}, "structure": {"cell": {"a": 7.543, "c": 21.632}, "sites": [["Y", "3a", 0, 0, 0], ["Y", "3b", 0, 0, 0.5], ["Y", "6c", 0, 0, 0.1758], ["Te", "18f", 0.0048, 0.3471, 0.7513]], "relaxed_in": "r²SCAN+rVV10", "starting_structure": "a calculated one from the Open Quantum Materials Database"}, "ground_state": {"method": "r²SCAN+rVV10", "program": "dft", "energy_above_hull_meV_per_atom": 24, "magnetic_order": "none"}, "notes_on_the_results": {"notes": ["Every transition is moved up by 0.36 eV, which without the coupling would make the least direct gap 1.84 eV, as in HSE06. The coupling narrows r²SCAN's least direct gap by 0.29 eV, to 1.19 eV, which the shift makes 1.55 eV. It narrows r²SCAN's band gap by 0.29 eV, and the same change turns the 1.60 eV in HSE06 into 1.31 eV.", "The absorption at 589 nm is rough: near that height above the edge, a sum on this k-mesh without the coupling is up to 30% off the converged absorption. The absorption that is given below without the coupling is the converged one.", "Some polarisation reaches 1 per μm at 1.66 eV, and at 1.81 eV all of them do, a spread of 0.16 eV. By axis, it is first reached at 1.81 eV across c and 1.66 eV along c.", "Up to 9 eV, the mean ε₂, smoothed by 0.1 eV, has peaks of 8.1 at 3.0 eV and 8.3 at 5.5 eV.", "Light of 589 nm lies above the direct gap, so the index there is the real part of a complex one, which we haven't tested and which can change fast with the wavelength. The mean index rises by 0.1868 from 656 to 486 nm, for an Abbe number of 13.6, which doesn't count, since the crystal absorbs at or near those wavelengths.", "Sunlight (AM1.5G) offers 35.7 mA/cm² above the band gap of 1.31 eV, of which a film 500 nm thick on a mirror, with no reflection at its front, absorbs 23.1 by direct transitions. With only the radiative loss of a perfect absorber with that gap, a film's efficiency would be 21.2%.", "Without the coupling, by the same functional and shift, absorption would reach 1 per μm at 1.94 eV, which is 0.34 eV above its band gap of 1.60 eV; at 589 nm the absorption would be 3.4 per μm and the index 3.49; a film's efficiency would be 19.3%.", "The remaining notes are on the crystal's structure and ground state.", "The crystal lies 24 meV per atom above another structure of this formula, one from the Materials Project in space group Fddd."]}, "run_times": {"this_property": ["r²SCAN single point, 2 runs (10 atoms): 6 s (3×3×3 k-mesh) and 12 s (100 k-points) on 4 vCPUs (AMD EPYC).", "r²SCAN single point with band energies, 3 runs (10 atoms, 3×3×3 k-mesh): from 8 s (bands at 15 k-points) to 29 s (bands at 51 k-points) on 4 vCPUs, summing to 46 s.", "HSE06 single point with band energies (10 atoms, 50 k-points, bands at 2 k-points): 27 s on 16 vCPUs (AMD EPYC).", "r²SCAN+SOC single point with band energies (10 atoms, 3×3×3 k-mesh, with a search for the band edges over many further k-points): 13 s on 16 vCPUs (AMD EPYC).", "r²SCAN+SOC single point with independent-particle optics (10 atoms, 196 k-points, 1,568-point k-mesh for the optics, 302 bands): 11 min on 16 vCPUs (Intel Xeon).", "r²SCAN single point with independent-particle optics (10 atoms, 196 k-points, 1,568-point k-mesh for the optics, 151 bands): 66 s on 16 vCPUs (AMD EPYC).", "r²SCAN single point with independent-particle optics (10 atoms, 4×4×4 k-mesh, 151 bands, k·p interpolation between the k-points): 44 s on 4 vCPUs (AMD EPYC).", "Together these used 3.5 vCPU-hours."]}}